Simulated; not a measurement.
{"formula": "Ba3PbV4O14", "space_group": "P-1", "property": "orbital make-up of the electronic states", "method": {"name": "r²SCAN, with Löwdin's projections of the states", "program": "our DFT code", "known_error": "In our tests on 61 crystals, our DFT code and VASP agreed within 0.05 eV on a centre and 1 point on a share nine times in ten, but another choice of orbitals often changes a share by 10 to 60% of itself, and typically moves a centre by 0.1 eV, or by 0.3 for an early metal's d and 0.7 for a metal's p."}, "notes": ["Our DFT code projects the states on free atoms' orbitals, made orthogonal by Löwdin's method, and our own script averages over energy, so counts and shares are approximate.", "A shell's centre is the mean energy of the middle 80% of its filled states, over all its element's atoms, and its marks are the means around their 10% and 90% points. Its count includes its share of the bonds, so a formally empty shell has one too.", "What a shell has below the lowest energy that is counted, as in the 2s bands of N, O and F, is left out, so its count can be short.", "Energies are from the valence-band top, and states are counted down to −12 eV, or −17 for Ba 5p and Pb 6s. A shell may have gaps between its marks, so its centre is a mean and needn't be a level. Weight in a distant band can pull a mark far out, and the centre too.", "The shares of the highest filled and the lowest empty state are means over any states that are degenerate with them. Those within 0.3 eV can differ, since a flatter band nearby can outweigh that state.", "The rest of the states lies in shells that aren't named, such as most elements' outer s, or in no orbital, as between the atoms. Most metals' empty p shells aren't projected on, so their neighbours' counts and shares take in part of that weight.", "The empty d shell of Ba is projected on for the shares, and not for the counts.", "The d shell of Ba is wide enough to take in part of the neighbours' states, so its weight in the filled states can be too high.", "These states are calculated without spin–orbit coupling, which would split Ba 5p and Pb 6p.", "The remaining notes are on the crystal's structure and ground state.", "In our tests on thirteen oxides of pentavalent V, the gap in r²SCAN was from 13% narrower than the measured one to 30% wider, and more often wider."], "values": {"filled_shells": {"Ba 5p": {"electrons_per_atom": 5.9, "centre_eV": -10.04, "lower_mark_eV": -10.2, "upper_mark_eV": -9.1}, "Pb 6s": {"electrons_per_atom": 1.9, "centre_eV": -4.94, "lower_mark_eV": -6.6, "upper_mark_eV": -0.2}, "Pb 6p": {"electrons_per_atom": 0.8, "centre_eV": -2.94, "lower_mark_eV": -3.8, "upper_mark_eV": -1.0}, "V 3d": {"electrons_per_atom": 3.0, "centre_eV": -2.99, "lower_mark_eV": -3.9, "upper_mark_eV": -2.0}, "O 2p": {"electrons_per_atom": 4.9, "centre_eV": -2.0, "lower_mark_eV": -3.6, "upper_mark_eV": -0.6}}, "shares_within_0.3_eV_of_the_valence_band_top_percent": {"O 2p": 82, "Pb 6s": 10, "V 3d": 3, "Pb 6p": 1, "Ba 5d": 1, "the rest": 2}, "shares_within_0.3_eV_of_the_conduction_band_bottom_percent": {"V 3d": 70, "O 2p": 21, "Pb 6p": 4, "Ba 5d": 2, "the rest": 3}, "shares_of_the_highest_filled_state_percent": {"O 2p": 70, "Pb 6s": 19, "V 3d": 5, "Pb 6p": 3, "Ba 5d": 1, "the rest": 3}, "shares_of_the_lowest_empty_state_percent": {"V 3d": 71, "O 2p": 15, "Pb 6p": 8, "Ba 5d": 2, "the rest": 4}}, "structure": {"cell": {"a": 7.348, "b": 7.343, "c": 13.348, "alpha": 99.24, "beta": 93.84, "gamma": 92.12}, "sites": [["Ba", "2i", 0.0798, 0.3336, 0.3403], ["Ba", "2i", 0.2251, 0.76, 0.1593], ["Ba", "2i", 0.3449, 0.3016, 0.6387], ["Pb", "2i", 0.3425, 0.8963, 0.8716], ["V", "2i", 0.1529, 0.815, 0.421], ["V", "2i", 0.182, 0.2105, 0.0847], ["V", "2i", 0.2361, 0.4251, 0.8921], ["V", "2i", 0.4339, 0.8182, 0.6187], ["O", "2i", 0.0125, 0.1133, 0.1401], ["O", "2i", 0.014, 0.3199, 0.5423], ["O", "2i", 0.0605, 0.9555, 0.3476], ["O", "2i", 0.092, 0.4384, 0.7913], ["O", "2i", 0.1036, 0.3038, 0.9732], ["O", "2i", 0.286, 0.3746, 0.1706], ["O", "2i", 0.2817, 0.6688, 0.3484], ["O", "2i", 0.2974, 0.6808, 0.6761], ["O", "2i", 0.2972, 0.9316, 0.5308], ["O", "2i", 0.3099, 0.6396, 0.9527], ["O", "2i", 0.3349, 0.0419, 0.0517], ["O", "2i", 0.4061, 0.3056, 0.4403], ["O", "2i", 0.4079, 0.2999, 0.8476], ["O", "2i", 0.4731, 0.0123, 0.2906]], "relaxed_in": "r²SCAN", "starting_structure": "a calculated one from the Materials Project"}, "ground_state": {"method": "r²SCAN", "program": "our DFT code", "energy_above_hull_meV_per_atom": 0, "magnetic_order": "none"}, "notes_on_the_results": {"notes": ["The highest energy at which Ba 5p holds most of the states is −9.71 eV, and the next band begins 3.10 eV above that."]}, "run_times": {"this_property": ["Our DFT code, r²SCAN single point with density of states, 2 runs (44 atoms, 48 k-points, 320-point k-mesh for the density of states): 5.5 min each on 16 vCPUs (AMD EPYC).", "Of these, the runs added for the analysis of the shells (methods run: r²SCAN) used 88 vCPU-minutes.", "Of these, the runs added for the analysis of the band edges (methods run: r²SCAN) used 88 vCPU-minutes.", "A calculation may also rest on runs that weren't added for it."]}}